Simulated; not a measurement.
{"material": "amorphous Ge₃₉Te₆₁", "nominal_atomic_percent": {"Ge": 39.0, "Te": 61.0}, "how_its_cells_were_made": "A learned potential (a NEP) cooled 6 melts of about 100 atoms (starting temperature 1200 K) at 0.7 to 2.1 K/ps, under 0.3 GPa, and another, PET-MAD, annealed them. VASP, in r²SCAN+rVV10 without spin, then relaxed each glass's atoms and volume at 0 K. The melts were cooled under a load, which was chosen to bring six trial glasses near their measured densities. So fast a quench leaves more disorder than a real glass has, and the composition may really crystallise or unmix.", "cell": "Number 5 of 6. One cell's values scatter about the glass's.", "atoms_in_the_cell": {"Ge": 39, "Te": 61}, "structure": {"method": "A learned potential's quench, last relaxed in r²SCAN+rVV10 by our DFT code.", "cubic_cell_side_angstrom": 14.693, "positions_angstrom": {"Ge": [[3.4, 0.07, 3.46], [10.91, 14.48, 3.0], [8.03, 5.24, 11.37], [9.57, 13.42, 14.1], [8.96, 13.61, 7.38], [7.26, 13.18, 2.44], [7.65, 12.63, 10.76], [4.15, 8.09, 2.18], [12.81, 4.15, 1.19], [7.86, 5.86, 7.64], [2.04, 7.42, 13.2], [13.69, 0.36, 13.74], [2.38, 4.93, 1.27], [1.39, 5.45, 8.02], [11.13, 13.52, 10.86], [3.66, 10.68, 10.44], [13.31, 14.4, 10.07], [12.06, 0.33, 6.4], [9.8, 2.99, 5.0], [4.8, 3.36, 8.5], [2.04, 10.88, 4.04], [10.37, 4.07, 13.97], [6.02, 12.82, 13.76], [10.18, 6.5, 3.09], [7.69, 9.71, 1.65], [1.03, 1.77, 0.12], [9.29, 7.31, 5.37], [12.29, 7.76, 7.75], [5.51, 11.7, 7.53], [1.15, 10.01, 7.53], [0.07, 8.61, 10.6], [4.94, 5.0, 6.68], [4.93, 1.86, 0.1], [13.48, 5.03, 5.05], [12.16, 6.12, 12.02], [13.38, 9.01, 4.33], [6.64, 5.51, 0.19], [1.91, 2.38, 6.34], [1.58, 1.66, 9.8]], "Te": [[14.45, 3.33, 7.55], [7.32, 3.46, 9.25], [13.99, 5.05, 13.66], [14.28, 14.35, 7.66], [0.06, 12.51, 11.22], [4.74, 5.28, 2.42], [7.53, 0.35, 0.66], [9.58, 7.58, 9.44], [14.6, 11.36, 5.46], [8.22, 11.22, 13.16], [9.9, 11.8, 9.32], [5.37, 11.63, 1.48], [3.98, 12.53, 4.72], [10.25, 1.23, 8.03], [13.26, 10.98, 1.78], [13.41, 10.08, 8.86], [2.63, 4.83, 5.46], [12.79, 6.63, 2.71], [11.6, 1.74, 0.2], [6.19, 10.24, 9.81], [2.62, 8.26, 10.03], [3.49, 11.48, 12.94], [0.51, 3.34, 2.34], [3.18, 8.69, 4.75], [6.86, 14.23, 4.85], [2.89, 4.13, 10.11], [9.44, 11.75, 2.09], [14.64, 9.18, 13.09], [4.46, 8.77, 13.46], [7.03, 4.74, 5.21], [2.99, 14.63, 0.81], [2.28, 12.26, 8.84], [1.33, 10.95, 1.48], [2.67, 3.62, 13.71], [7.77, 3.43, 13.51], [1.58, 7.41, 1.28], [6.46, 14.09, 8.52], [5.48, 7.17, 7.92], [2.7, 0.14, 11.82], [12.28, 12.31, 12.89], [11.08, 9.32, 5.69], [5.38, 1.73, 3.79], [12.28, 1.9, 4.27], [9.23, 0.32, 11.76], [3.87, 1.08, 7.6], [5.27, 1.09, 12.21], [10.09, 8.19, 1.0], [13.8, 1.95, 11.36], [7.77, 11.29, 5.88], [1.08, 0.65, 4.55], [13.87, 6.21, 9.98], [10.69, 8.42, 11.8], [8.37, 7.28, 13.65], [13.39, 13.74, 2.07], [7.16, 8.98, 4.29], [11.13, 12.92, 5.28], [14.56, 7.3, 6.16], [10.64, 4.12, 11.18], [5.09, 5.89, 12.8], [11.07, 5.04, 6.33], [9.39, 4.12, 2.44]]}}, "density": {"method": "The volume that VASP's r²SCAN+rVV10 gave after the learned potential's quench.", "known_error": "It was about 4% under the measured density in 32 chalcogenide glasses and films.", "g_per_cm3": 5.56}, "thermal_conductivity": {"method": "Calculated by the harmonic theory of Allen and Feldman, in r²SCAN+rVV10 without spin, by our plane-wave PAW DFT code. That relaxed the cell's atoms again at its volume, to 0.003 eV/Å, and found its force constants by perturbation theory, at 300 eV and Γ. They were interpolated to 4×4×4 wavevectors. The long-ranged forces of the Born charges are left out in this cell, where the filled and empty levels at that k-point, which may be a defect's, lie within 0.5 eV, and the levels there are smeared by 0.05 eV. A mode's diffusivity sums its couplings to the others by the heat flux, and we gave that sum's delta function a Gaussian's standard deviation of 0.29 meV, which is four spacings of the lower half of the modes. The modes have Bose–Einstein statistics, and the structure is frozen at every temperature. Anharmonicity, the long free paths of sound waves, any electrons' heat and a film's interfaces are left out.", "known_error": "It usually reads low, and it failed its check on changes. For about 35 chalcogenide glasses and films at room temperature, it gave a median of about 0.75 of the measured value, and 0.6 to 1.15 for eight in ten. Most bulk selenides read about 0.7, as did Ge₂Sb₂Te₅, the best-measured film, while one laboratory's films and two Te-rich glasses mostly read high. It followed the changes among bulk Ge–Ga–Se glasses, but among like tellurides it did worse than assuming none. Other temperatures are unchecked, and many such glasses soften or crystallise below 600 K.", "at_300_k_w_per_m_k": 0.156, "along_x_y_and_z_at_300_k_w_per_m_k": [0.159, 0.141, 0.169], "by_temperature_w_per_m_k": {"100 K": 0.147, "150 K": 0.153, "200 K": 0.155, "250 K": 0.156, "300 K": 0.156, "400 K": 0.157, "500 K": 0.157, "600 K": 0.157}}, "notes_on_the_results": {"remarks": ["4 of the 6 melts showed Bragg peaks at first, and ended amorphous only when cooled again, faster."]}, "run_times": ["r²SCAN+rVV10 relaxation, perturbation theory and Allen–Feldman sums in our DFT code (100 atoms): 1,056 s on 16 vCPUs (AMD EPYC)."]}